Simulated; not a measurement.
{"material": "amorphous Hf₀.₈Nb₀.₂O₂.₁ on GaN", "family": "amorphous insulators on GaN and silicon carbide", "design": {"channel": "GaN", "host": "Hf", "guest": "Nb", "share": 0.2, "nitrogen": 0}, "what": "one cell of amorphous Hf₀.₈Nb₀.₂O₂.₁", "formula": "Hf24Nb6O63", "method": "Quenched from the melt with the learned potential PET-MAD, which also gave the vibrations, and relaxed with its cell in r²SCAN (our DFT code). The gap with vibrations is from one snapshot, so its difference from the gap at rest is noisy. A gap is at Γ. It passes over one filled level for every 20 anions, and up to as many empty ones that are spread over fewer than ten atoms. The optical permittivity is from r²SCAN in VASP.", "check_against_measurements": {"summary": "Barriers for holes were compared with 18 photoemission values from three groups, mostly of simple oxides on GaN. A change of insulator within one group's values was 0.63 eV off, against 1.03 eV for predicting no change, but among the metal oxides alone it was hardly better than predicting no change. Barriers for electrons failed the same check (1.6 eV off, no better than no change), and oxynitrides, the interface's own dipole and the other properties are unchecked.", "properties": {"barrier for holes": {"bar": "missed, with an error in a change of 0.63 eV, where 0.5 was allowed and predicting no change gives 1.03", "least_change_taken_as_resolved": "0.65 eV"}}, "failed": {"barrier for electrons": "an error in a change of 1.63 eV, against a bar of 0.50 and 1.60 for predicting no change"}}, "known_limit": "Against 12 measured cases on GaN and SiC, ten of this method's conduction edges were within about 0.8 eV, as often high as low. MgO's was about 3 eV too low, and that of an oxide of Al and Ti 1.5 eV too high. So a change in the barrier for electrons between insulators was no better than predicting none.", "caveats": ["By our own rule, a cell is partly crystallised if its cations' strongest Bragg peak is over half a perfect crystal's. Glassy ones have 0.15 to 0.4 of it, and some lie between.", "The hybrid's gaps of these glasses can miss those of real films by about 2 eV either way. Silica's is 9.9 eV against a measured 8.9 (Afanas'ev and Stesmans, 2000), and MgO's barriers on GaN are 2.3 eV for holes and 0.1 for electrons, against a measured 1.2 and 2.8 (Supardan and colleagues, 2019)."], "quench_ps": 13.8, "partly_crystallised": false, "density_g_cm3": 7.408, "optical_permittivity_zz": 3.935, "gap_ev": {"r2scan": 4.088, "hse06": 5.209, "dielectric_dependent_pbe0": 6.021, "dielectric_dependent_pbe0_with_vibrations": 5.818}, "cations": {"Hf": {"anions_around": 6.292, "median_bond_angstrom": 2.117}, "Nb": {"anions_around": 5.667, "median_bond_angstrom": 1.954}}, "largest_force_left_ev_angstrom": 0.05, "structure_from_learned_potential": {"lattice_angstrom": [[10.971, 0.0, 0.0], [0.0, 10.971, 0.0], [0.0, 0.0, 10.971]], "sites_fractional": [["O", 0.013, 0.8667, 0.2656], ["O", 0.4327, 0.0019, 0.6781], ["O", 0.2425, 0.3111, 0.6786], ["Hf", 0.6055, 0.6699, 0.4799], ["Hf", 0.2339, 0.8539, 0.0732], ["Hf", 0.8369, 0.0801, 0.5113], ["O", 0.1345, 0.5342, 0.7796], ["O", 0.7262, 0.3728, 0.6666], ["Hf", 0.8051, 0.5119, 0.2724], ["O", 0.0386, 0.0844, 0.2351], ["O", 0.2484, 0.1267, 0.3405], ["Nb", 0.2904, 0.5181, 0.1056], ["Hf", 0.8032, 0.0663, 0.8047], ["Hf", 0.201, 0.6451, 0.6642], ["O", 0.3411, 0.7619, 0.7211], ["O", 0.4673, 0.526, 0.1531], ["O", 0.8326, 0.3442, 0.1609], ["Hf", 0.3524, 0.4114, 0.5469], ["O", 0.9929, 0.1631, 0.4442], ["O", 0.5873, 0.4955, 0.8234], ["Hf", 0.9298, 0.9843, 0.1345], ["O", 0.3609, 0.5235, 0.7059], ["O", 0.5469, 0.859, 0.1674], ["O", 0.1062, 0.8132, 0.6819], ["O", 0.7892, 0.8766, 0.1827], ["O", 0.9237, 0.1319, 0.6825], ["O", 0.7467, 0.2237, 0.4489], ["Hf", 0.5852, 0.6687, 0.1643], ["O", 0.189, 0.4231, 0.0084], ["O", 0.4815, 0.6938, 0.3282], ["O", 0.1063, 0.297, 0.213], ["O", 0.9926, 0.3735, 0.6352], ["O", 0.4932, 0.0114, 0.3418], ["O", 0.6002, 0.3466, 0.0462], ["O", 0.1679, 0.0619, 0.5603], ["Hf", 0.4738, 0.6406, 0.8093], ["Hf", 0.6447, 0.0118, 0.25], ["Hf", 0.9204, 0.7727, 0.6359], ["O", 0.3604, 0.5538, 0.9356], ["O", 0.7068, 0.6832, 0.3179], ["O", 0.1798, 0.3435, 0.4558], ["Nb", 0.2514, 0.2837, 0.2979], ["O", 0.4231, 0.3091, 0.8577], ["Hf", 0.2633, 0.4202, 0.8392], ["Nb", 0.0763, 0.8958, 0.8496], ["O", 0.7586, 0.5158, 0.4828], ["O", 0.5154, 0.5166, 0.5187], ["O", 0.6366, 0.4286, 0.3119], ["O", 0.8647, 0.0867, 0.9779], ["O", 0.6233, 0.0492, 0.0572], ["O", 0.2557, 0.9109, 0.2421], ["Hf", 0.7295, 0.215, 0.0631], ["Hf", 0.6387, 0.3653, 0.4997], ["O", 0.9483, 0.4088, 0.3668], ["O", 0.5446, 0.7321, 0.9719], ["O", 0.0739, 0.9448, 0.0223], ["O", 0.0178, 0.6276, 0.5535], ["O", 0.731, 0.5766, 0.121], ["O", 0.6363, 0.9386, 0.8459], ["O", 0.1837, 0.0105, 0.7995], ["O", 0.9612, 0.9133, 0.489], ["Hf", 0.093, 0.2321, 0.5965], ["O", 0.3749, 0.9326, 0.9841], ["O", 0.6006, 0.1991, 0.2222], ["Hf", 0.4039, 0.8598, 0.352], ["O", 0.8138, 0.117, 0.2066], ["O", 0.7784, 0.7602, 0.524], ["O", 0.2418, 0.5623, 0.5056], ["O", 0.8629, 0.6372, 0.7376], ["O", 0.5213, 0.835, 0.5019], ["O", 0.3542, 0.3233, 0.1548], ["Nb", 0.5418, 0.9098, 0.9904], ["O", 0.1646, 0.77, 0.9115], ["Hf", 0.8631, 0.4915, 0.6359], ["O", 0.5915, 0.7191, 0.6899], ["Nb", 0.5246, 0.3509, 0.1988], ["O", 0.2681, 0.6878, 0.1206], ["O", 0.9468, 0.6341, 0.3138], ["O", 0.7506, 0.9662, 0.3933], ["O", 0.5067, 0.3078, 0.6273], ["Hf", 0.8578, 0.8066, 0.3484], ["Hf", 0.0826, 0.5299, 0.3975], ["Nb", 0.5738, 0.3327, 0.7923], ["Hf", 0.9458, 0.2455, 0.2759], ["O", 0.4169, 0.3375, 0.3833], ["Hf", 0.5773, 0.9024, 0.6617], ["O", 0.2596, 0.8685, 0.471], ["O", 0.7178, 0.0182, 0.6415], ["O", 0.6948, 0.2132, 0.8636], ["O", 0.9065, 0.8967, 0.7908], ["Hf", 0.121, 0.9864, 0.379], ["O", 0.2089, 0.5034, 0.2633], ["Hf", 0.2714, 0.9359, 0.6467]]}, "structure_after_r2scan": {"lattice_angstrom": [[10.591, -0.337, 0.029], [-0.337, 11.169, -0.107], [0.029, -0.107, 11.096]], "sites_fractional": [["O", 0.0345, 0.8519, 0.2136], ["O", 0.4239, 0.0089, 0.6686], ["O", 0.2162, 0.3185, 0.687], ["Hf", 0.6156, 0.6699, 0.4864], ["Hf", 0.1891, 0.8314, 0.0916], ["Hf", 0.7926, 0.0949, 0.5119], ["O", 0.1323, 0.5422, 0.7864], ["O", 0.7291, 0.3649, 0.665], ["Hf", 0.8191, 0.5131, 0.2596], ["O", 0.0231, 0.0699, 0.2594], ["O", 0.2675, 0.1192, 0.3258], ["Nb", 0.2849, 0.5112, 0.1171], ["Hf", 0.7882, 0.0587, 0.8001], ["Hf", 0.2158, 0.6543, 0.6801], ["O", 0.3781, 0.7618, 0.7485], ["O", 0.4741, 0.528, 0.1563], ["O", 0.839, 0.3392, 0.1466], ["Hf", 0.3457, 0.4112, 0.5581], ["O", 0.9458, 0.1914, 0.447], ["O", 0.6041, 0.4883, 0.8287], ["Hf", 0.9271, 0.9892, 0.1249], ["O", 0.3648, 0.5245, 0.7175], ["O", 0.542, 0.8586, 0.1806], ["O", 0.1308, 0.8288, 0.6867], ["O", 0.7908, 0.8722, 0.1772], ["O", 0.9064, 0.1482, 0.6791], ["O", 0.683, 0.2078, 0.4519], ["Hf", 0.5974, 0.6736, 0.1693], ["O", 0.1803, 0.4149, 0.0161], ["O", 0.4923, 0.69, 0.3324], ["O", 0.1183, 0.2765, 0.2121], ["O", 0.0009, 0.4087, 0.5791], ["O", 0.5064, 0.0099, 0.3608], ["O", 0.6086, 0.3466, 0.0309], ["O", 0.1532, 0.0872, 0.5328], ["Hf", 0.4943, 0.6302, 0.8225], ["Hf", 0.6459, 0.0182, 0.2501], ["Hf", 0.9361, 0.7806, 0.6252], ["O", 0.3657, 0.5482, 0.9455], ["O", 0.7218, 0.6735, 0.318], ["O", 0.1832, 0.3354, 0.4552], ["Nb", 0.2657, 0.2772, 0.3057], ["O", 0.4125, 0.3116, 0.8595], ["Hf", 0.2545, 0.4241, 0.847], ["Nb", 0.0789, 0.9152, 0.8507], ["O", 0.7623, 0.5218, 0.4969], ["O", 0.5141, 0.5175, 0.5216], ["O", 0.6511, 0.4251, 0.3121], ["O", 0.8581, 0.082, 0.9712], ["O", 0.6131, 0.0434, 0.0616], ["O", 0.2746, 0.8939, 0.244], ["Hf", 0.7284, 0.21, 0.052], ["Hf", 0.6263, 0.3713, 0.4995], ["O", 0.9484, 0.4097, 0.3454], ["O", 0.5545, 0.7294, 0.9852], ["O", 0.0808, 0.9716, 0.0151], ["O", 0.0362, 0.6418, 0.5627], ["O", 0.7399, 0.5771, 0.116], ["O", 0.617, 0.9338, 0.8536], ["O", 0.1769, 0.0396, 0.7884], ["O", 0.002, 0.8816, 0.4593], ["Hf", 0.0653, 0.2396, 0.5908], ["O", 0.3546, 0.9099, 0.0043], ["O", 0.5974, 0.2041, 0.2098], ["Hf", 0.4191, 0.8526, 0.358], ["O", 0.8124, 0.1198, 0.1935], ["O", 0.7935, 0.7679, 0.5114], ["O", 0.2493, 0.5619, 0.5236], ["O", 0.8661, 0.6545, 0.7306], ["O", 0.5257, 0.8254, 0.5107], ["O", 0.3626, 0.3237, 0.1591], ["Nb", 0.5247, 0.9001, 0.0028], ["O", 0.1404, 0.7786, 0.9147], ["Hf", 0.8611, 0.4998, 0.6446], ["O", 0.6047, 0.7045, 0.6867], ["Nb", 0.5398, 0.3576, 0.1836], ["O", 0.2333, 0.6671, 0.1184], ["O", 0.9638, 0.6355, 0.3242], ["O", 0.7708, 0.9707, 0.383], ["O", 0.4947, 0.3144, 0.6351], ["Hf", 0.8744, 0.8014, 0.3377], ["Hf", 0.0838, 0.5215, 0.4222], ["Nb", 0.5706, 0.3285, 0.7959], ["Hf", 0.9473, 0.2454, 0.2697], ["O", 0.4245, 0.3343, 0.3992], ["Hf", 0.5409, 0.8797, 0.6818], ["O", 0.2695, 0.8799, 0.4731], ["O", 0.7007, 0.9976, 0.6449], ["O", 0.6861, 0.2036, 0.8575], ["O", 0.9134, 0.9105, 0.7775], ["Hf", 0.142, 0.9703, 0.3564], ["O", 0.2152, 0.4927, 0.2776], ["Hf", 0.2501, 0.9772, 0.6282]]}, "run_times": ["r²SCAN and HSE06 on the channel's crystal in our DFT code (4 atoms): 11 s on 16 vCPUs (Intel Xeon).", "melt, quench and vibrations of the glass with PET-MAD, 6 runs (93 atoms): 2,270 to 2,633 s each on 4 vCPUs (AMD EPYC).", "r²SCAN relaxation of the glass in our DFT code, 6 runs (93 atoms): 191 to 855 s each on 16 vCPUs (AMD EPYC, Intel Xeon).", "levels of the glass in our DFT code, once with HSE06 and twice with dielectric-dependent PBE0, 6 runs (93 atoms): 351 to 581 s each on 16 vCPUs (AMD EPYC).", "melt and quench of the insulator on the channel with PET-MAD, 10 runs (270 atoms): 647 to 4,005 s each on 16 vCPUs (AMD EPYC, Intel Xeon).", "r²SCAN relaxation of the stack in our DFT code, 10 runs (360 atoms): 388 to 1,574 s each on 16 vCPUs (AMD EPYC, Intel Xeon)."]}